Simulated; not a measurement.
{"formula": "Sr4PtO6", "space_group": "R-3c", "property": "Seebeck coefficient against doping and temperature", "of": {"carriers": "holes"}, "method": {"name": "Boltzmann equation at a constant relaxation time, on r²SCAN's bands with spin–orbit coupling", "program": "The DFT code and BoltzTraP2 26.3.1"}, "notes": ["BoltzTraP2 interpolated the bands from 101 k-points that symmetry leaves distinct, and misses further points near the edges by about 1 meV.", "Each mass is that of one parabolic band with as many holes and the same conductivity or Seebeck coefficient.", "The values without an axis are for grains of all orientations side by side.", "While one sign of carrier conducts, the coefficient depends on how the relaxation time changes with energy, and not on its length. The second set of values has scattering in proportion to the density of states, which in doped crystals missed measurements by more, nearly always falling short, and sometimes had the wrong sign.", "Doping only moves the Fermi level in the static crystal's bands, which is crude at 10²¹ per cm³. Phonon drag and polarons are left out, and whether the crystal can be so doped or so heated isn't calculated.", "The remaining notes are on the crystal's structure and ground state.", "In our tests on compounds of Rh, Ir, Pd, Pt or Au with oxygen or a halogen, the gap in r²SCAN was typically 30 to 50% narrower than HSE06's, which may itself be too wide."], "caution": "Some of these results are doubtful; see the notes after them.", "structure": {"cell": {"a": 9.749, "c": 11.913}, "sites": [["Sr", "6a", 0, 0, 0.25], ["Sr", "18e", 0.368, 0, 0.25], ["Pt", "6b", 0, 0, 0], ["O", "36f", 0.0272, 0.1852, 0.4]], "relaxed_in": "r²SCAN", "starting_structure": "a measured one from the Crystallography Open Database"}, "values": {"net_doping_per_cm3": [1e+18, 1e+19, 1e+20, 1e+21], "seebeck_coefficient_microvolt_per_K": {"300 K": [760, 562, 363, 160], "600 K": [792, 594, 395, 193], "900 K": [811, 613, 414, 212]}, "seebeck_coefficient_with_scattering_by_density_of_states_microvolt_per_K": {"300 K": [714, 516, 321, 150], "600 K": [791, 593, 394, 198], "900 K": [814, 616, 417, 217]}, "seebeck_coefficient_by_axis_microvolt_per_K": {"a": {"300 K": [754, 556, 357, 154], "600 K": [792, 594, 395, 194], "900 K": [814, 616, 417, 217]}, "c": {"300 K": [765, 567, 368, 166], "600 K": [793, 594, 396, 192], "900 K": [808, 610, 411, 209]}}, "conductivity_over_relaxation_time_1e18_per_ohm_m_s": {"300 K": [0.0025, 0.025, 0.25, 2.2], "600 K": [0.0016, 0.016, 0.16, 1.4], "900 K": [0.0012, 0.012, 0.12, 1.1]}, "conductivity_over_relaxation_time_by_axis_1e18_per_ohm_m_s": {"a": {"300 K": [0.0017, 0.017, 0.17, 1.5], "600 K": [0.0011, 0.011, 0.11, 0.96], "900 K": [0.00081, 0.0081, 0.08, 0.75]}, "c": {"300 K": [0.0041, 0.041, 0.4, 3.6], "600 K": [0.0027, 0.026, 0.26, 2.4], "900 K": [0.002, 0.02, 0.2, 1.8]}}, "fermi_level_below_the_valence_band_top_eV": {"300 K": [-0.18, -0.12, -0.06, 0.01], "600 K": [-0.4, -0.28, -0.16, -0.04], "900 K": [-0.64, -0.46, -0.28, -0.09]}, "conductivity_mass_in_electron_masses": {"300 K": [11, 11, 11, 13], "600 K": [18, 18, 18, 19], "900 K": [23, 24, 24, 26]}, "seebeck_mass_in_electron_masses": {"300 K": [7.9, 7.9, 7.8, 6.7], "600 K": [5.1, 5.1, 5.0, 4.5], "900 K": [3.9, 3.9, 3.9, 3.6]}, "highest_power_factor_over_relaxation_time_1e10_W_per_m_K2_s": {"300 K": 6.0, "600 K": 5.4, "900 K": 5.0}, "doping_at_that_power_factor_per_cm3": {"300 K": 7e+20, "600 K": 9e+20, "900 K": 1e+21}, "seebeck_coefficient_at_that_power_factor_microvolt_per_K": {"300 K": 195, "600 K": 200, "900 K": 212}, "gap_of_these_bands_eV": 2.62}, "ground_state": {"method": "r²SCAN", "program": "dft", "energy_above_hull_meV_per_atom": 0, "magnetic_order": "none"}, "notes_on_the_results": {"notes": ["The holes are so heavy that they may hop rather than move in bands, which the calculation assumes.", "The bands have a gap of 2.62 eV, against a gap of 2.66 eV without spin–orbit coupling.", "Within 0.3 eV of their top, the valence bands have maxima at Γ (one valley) and at the zone-boundary point k = (0.5, 0.5, 0) (one valley, 0.02 eV lower). Here k is in the reciprocal axes of the conventional cell. Valleys with a barrier of under 15 meV between them count as one.", "The highest power factor is sought among the dopings of 10¹⁷ to 10²¹ per cm³ that give the coefficient the carriers' own sign, and leave the Fermi level within 0.5 eV of the gap. At 900 K it is still rising at one of those limits."], "on_the_method": {"known_error": "In our only tests with gaps over 1 eV in r²SCAN, on three oxides and TiCoSb, whose gaps reach 2.2 eV, it fell short of all 14 measured coefficients, typically by a third."}}, "run_times": {"this_property": ["r²SCAN+SOC single point with band energies, 2 runs (22 atoms, 32 k-points): 25 s (bands at 23 k-points) and 70 s (bands at 114 k-points) on 16 vCPUs (AMD EPYC).", "BoltzTraP2, band interpolation and Boltzmann transport (22 atoms, 12 bands, 101 irreducible k-points): 6 s on 4 vCPUs (AMD EPYC).", "BoltzTraP2, band interpolation and search for valleys (22 atoms, 12 bands, 101 irreducible k-points): 3 s on 4 vCPUs (AMD EPYC).", "Together these used 26 vCPU-minutes."]}}